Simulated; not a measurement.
{"formula": "ZnTlSb", "space_group": "Pnma", "property": "Bader charges", "method": {"name": "r²SCAN+rVV10, with Bader's analysis of the density", "program": "our DFT code", "known_error": "In our tests on over 100 crystals, our DFT code's and VASP's mean charges of an element differed by 0.01 e in the median, and by about 0.3 e at most, in perchlorates, where our DFT code's match a calculation with all the electrons."}, "notes": ["A Bader charge is not an oxidation state: in a salt it's usually smaller, and in an alloy it also counts how the atoms share the space.", "Our own script averages the atoms' charges, and gives any maximum of the density on a bond between two like atoms of a non-metal or metalloid to those atoms.", "The values leave out spin–orbit coupling.", "The remaining notes are on the crystal's structure and ground state.", "With spin–orbit coupling a gap in r²SCAN+rVV10 is usually too narrow, so it needn't be nearer the real one than the gap without."], "caution": "The crystal's structure or ground state is in some doubt; see the notes after the results.", "structure": {"cell": {"a": 8.692, "b": 4.705, "c": 7.427}, "sites": [["Zn", "4c", 0.1577, 0.25, 0.0892], ["Tl", "4c", 0.4841, 0.25, 0.8365], ["Sb", "4c", 0.3262, 0.25, 0.3966]], "relaxed_in": "r²SCAN+rVV10", "starting_structure": "a calculated one, made by putting other elements into a structure from the Materials Project or the Crystallography Open Database and relaxing it with the learned potential PET-OMat"}, "values": {"mean_charges_e": {"Zn": 0.28, "Tl": 0.32, "Sb": -0.6}, "mean_basin_volumes_Å3": {"Zn": 16.8, "Tl": 27.4, "Sb": 31.7}}, "ground_state": {"method": "r²SCAN+rVV10", "program": "our DFT code", "energy_above_hull_meV_per_atom": 0, "magnetic_order": "none"}, "notes_on_the_results": {"notes": ["The remaining notes are on the crystal's structure and ground state.", "In r²SCAN+rVV10, a gap as narrow as this crystal's is often half the real one, or less."]}, "run_times": {"this_property": ["Our DFT code, r²SCAN+rVV10 single point with Bader charges (12 atoms, 144 k-points): 47 s on 4 vCPUs (Intel Xeon)."]}}